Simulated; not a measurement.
{"material": "ZnO with Mn on 33.3% of the cation sites, stress-free", "wanted": "its permittivity, stiffness and piezoelectric constants", "series": ["ZnO with 16 X on cation sites, in a cell of 48 formula units, stress-free: the element X changes", "ZnO with n Mn on cation sites, in a cell of 48 formula units, stress-free: the number n changes"], "method": "Plane-wave PAW DFT in our DFT code, at 0 K, in a neutral periodic cell of 48 formula units, Zn32Mn16O48, with a smooth cutoff centred at 570 eV (510 in HSE06). Structures were searched with the learned potential PET-MAD, and relaxed on the forces of r²SCAN+rVV10. The cations are in one fixed quasi-random arrangement. The cell's a and c are relaxed, and it keeps its hexagonal shape. The moments of Mn start high and parallel, and there is no Hubbard U. Values in r²SCAN, PBEsol, LDA and HSE06 are each relaxed again in that functional, on its own lattice. Gaps are between the last filled and the first empty level on four k-points that include Γ, after a search for lower electronic states. Optical permittivities and Born charges are by perturbation theory, on k-points that our DFT code refines. The ions' harmonic response, the stiffness and the Berry phases are by finite differences on a shifted 2×2×2 k-mesh, and in HSE06 on those four points.", "definitions": "Permittivities are relative and at fixed strain, stiffnesses are at fixed field, and piezoelectric constants are the proper ones. All are those of one domain, with no part from moving walls, hopping defects or a change of phase. Axis 3 is c, from a cation to the anion that it bonds along c, and the tensors are averaged about it. d33f = e33/C33 and e31f = e31 − e33·C13/C33 are a clamped film's, kt² = e33²/(e33² + ε₀·ε33·C33), and the sound speed is the longitudinal one at open circuit. The effective polar frequency is that at which one vibration with all the Born charges' strength would give the ions' part of the permittivity. The shifts are means along axis 3, for a field or a strain along it, and linearity is tested only there. Coordinations are Hoppe's effective ones.", "known_errors": ["Mean errors of r²SCAN+rVV10 against measurements at room temperature, with marks that were set beforehand: undoped wurtzites' stiffness, 5% on 15 values (mark 10%); undoped wurtzites' piezoelectric constants, 17% on 6 values (mark 20%); undoped wurtzites' static permittivity, 8% on 5 values (mark 15%); d33 in wurtzite alloys other than AlScN, 57% on 4 values (mark 30%), which misses; their gain in d33, 37% on 6 changes with doping (mark 50%); wurtzites' optical permittivity, 12% on 11 values (mark 10%) and 37% on 5 changes with doping (mark 50%), which misses.", "For ZnO and its alloys alone, the sizes were off by these amounts: static permittivity +12 to +18% (2 values); constants e +9 to +43% (3 values); constants d +71 to +122% (2 values); stiffness −19 to +14% (5 values); optical permittivity +13 to +20% (7 values).", "Most alloys' measured values are films' or resonators', and laboratories differ by up to about half, so that error may not all be the method's. Strained films, GaN's piezoelectric constants and hosts other than AlN, GaN and ZnO weren't checked against measurements.", "Against denser k-meshes, in three alloys, the semilocal permittivities, stiffnesses and e33 moved by 0.2% at most, and the shears' e by under 2%.", "In 8 polar cells VASP, along our DFT code's patterns of shifts, differed on average by 12.6% in the ions' part of ε33, 1.2% in e33 and 0.3% in C33.", "In 12 nitride alloys, the standard deviation between two or three quasi-random arrangements was 0 to 8% in e33, 1 to 12% in d33f and 0 to 5% in ε33."], "doubts": ["Some of these results are doubtful; see the notes after them."], "phases": {"wurtzite": {"static_permittivity_33": {"HSE06": 9.4}, "static_permittivity_11": {"HSE06": 8.45}, "optical_permittivity_33": {"HSE06": 3.91}, "optical_permittivity_11": {"HSE06": 3.85}, "e33_C_per_m2": {"HSE06": 1.2}, "e31_C_per_m2": {"HSE06": -0.56}, "e15_C_per_m2": {"HSE06": -0.42}, "d33_pm_per_V": {"HSE06": 13.1}, "d31_pm_per_V": {"HSE06": -6.3}, "d15_pm_per_V": {"HSE06": -11.4}, "d33f_pm_per_V": {"HSE06": 6.3}, "e31f_C_per_m2": {"HSE06": -1.22}, "thickness_coupling_kt2_percent": {"HSE06": 8.3}, "C33_GPa": {"HSE06": 191}, "C11_GPa": {"HSE06": 193}, "C12_GPa": {"HSE06": 117}, "C13_GPa": {"HSE06": 104}, "C44_GPa": {"HSE06": 37}, "sound_speed_along_c_km_per_s": {"HSE06": 6.32}, "gap_eV": {"r²SCAN+rVV10": 0.01, "r²SCAN": 0.0, "PBEsol": 0.0, "LDA": 0.0, "HSE06": 1.09}, "lattice_constants_A": {"r²SCAN+rVV10": [3.273, 5.253], "r²SCAN": [3.284, 5.27], "PBEsol": [3.265, 5.272], "LDA": [3.221, 5.216], "HSE06": [3.3, 5.276]}, "no_value": {"r²SCAN+rVV10": "Its gap is under 0.3 eV, so no response was calculated.", "r²SCAN": "Its gap is under 0.3 eV, so no response was calculated.", "PBEsol": "Its gap is under 0.3 eV, so no response was calculated.", "LDA": "Its gap is under 0.3 eV, so no response was calculated."}, "what_explains_them_in_r²SCAN+rVV10": {"c_over_a": 1.605, "mean_u": 0.3806, "least_and_most_buckling_of_a_column_A": [0.57, 0.66], "volume_per_cation_site_A3": 24.37, "density_g_per_cm3": 5.307, "by_element": {"Zn": {"coordination": 4.0, "bond_A": 1.972, "bader_charge_e": 1.28}, "Mn": {"coordination": 4.0, "bond_A": 2.038, "bader_charge_e": 1.43}, "O": {"coordination": 4.0, "bond_A": 1.992, "bader_charge_e": -1.33}}, "moment_muB": 80.0}}}, "changes": {"from": "ZnO, stress-free", "the wurtzite phase's static permittivity along c": {"HSE06": 0.36, "methods_agree_on_the_sign": "only one method"}, "the wurtzite phase's e33, in C/m²": {"HSE06": 0.04, "methods_agree_on_the_sign": "only one method"}, "the wurtzite phase's d33 with its plane clamped, in pm/V": {"HSE06": 1.0, "methods_agree_on_the_sign": "only one method"}, "the wurtzite phase's thickness coupling kt², in %": {"HSE06": 1.2, "methods_agree_on_the_sign": "only one method"}, "the wurtzite phase's C33, in GPa": {"HSE06": -28, "methods_agree_on_the_sign": "only one method"}}, "r²SCAN+rVV10_structure_of_the_wurtzite_phase": {"cell_A": [[9.82, 0.0, 0.0], [0.0, 11.34, 0.0], [0.0, 0.0, 10.506]], "fractional_positions": {"Zn": "0.9989 0.0046 0.9991; 0.1663 0.2477 0.9996; 0.9986 0.1641 0.2495; 0.9974 0.0033 0.5001; 0.1618 0.2503 0.5003; 0.9977 0.1675 0.7505; 0.1651 0.4158 0.7508; 0.9976 0.6674 0.2532; 0.1629 0.9200 0.2504; 0.9968 0.4985 0.5041; 0.9976 0.6668 0.7468; 0.1631 0.9190 0.7498; 0.3325 0.1668 0.2536; 0.5025 0.4142 0.2512; 0.5039 0.2494 0.4974; 0.3344 0.4987 0.0015; 0.5013 0.7487 0.9978; 0.5025 0.9182 0.2524; 0.5035 0.7507 0.5024; 0.5027 0.9165 0.7483; 0.8325 0.2485 0.9982; 0.6684 0.1648 0.2537; 0.6695 0.9994 0.5007; 0.8333 0.2487 0.5020; 0.6691 0.1653 0.7474; 0.8338 0.4151 0.7489; 0.6657 0.5005 0.9987; 0.8354 0.9184 0.2533; 0.6703 0.5007 0.5018; 0.8321 0.7513 0.5013; 0.6703 0.6684 0.7487; 0.8357 0.9187 0.7465", "Mn": "0.1651 0.4124 0.2481; 0.9987 0.4955 0.9947; 0.1634 0.7522 0.0008; 0.1614 0.7516 0.4985; 0.3338 0.9982 0.0040; 0.5018 0.2520 0.0044; 0.3355 0.0010 0.4967; 0.3312 0.1667 0.7464; 0.5047 0.4169 0.7481; 0.3349 0.6684 0.2473; 0.3345 0.4969 0.4972; 0.3340 0.6691 0.7511; 0.6682 0.9998 0.0013; 0.8317 0.4127 0.2517; 0.8319 0.7522 0.9984; 0.6673 0.6674 0.2516", "O": "0.9983 0.0004 0.1878; 0.1657 0.2421 0.1883; 0.9977 0.1676 0.4380; 0.1595 0.4153 0.4425; 0.9999 0.0035 0.6880; 0.1597 0.2519 0.6883; 0.9995 0.1695 0.9389; 0.1726 0.4126 0.9401; 0.9982 0.5049 0.1898; 0.1608 0.7538 0.1962; 0.9924 0.6623 0.4414; 0.1602 0.9221 0.4376; 0.9995 0.4997 0.6929; 0.1612 0.7535 0.6932; 0.9984 0.6649 0.9335; 0.1610 0.9215 0.9375; 0.3339 0.9999 0.1991; 0.5011 0.2469 0.1989; 0.3320 0.1743 0.4421; 0.5085 0.4151 0.4398; 0.3335 0.9937 0.6917; 0.5053 0.2467 0.6855; 0.3313 0.1682 0.9412; 0.4999 0.4208 0.9418; 0.3382 0.4961 0.1908; 0.5022 0.7571 0.1855; 0.3381 0.6703 0.4432; 0.5070 0.9146 0.4402; 0.3288 0.4976 0.6917; 0.5061 0.7514 0.6900; 0.3351 0.6645 0.9468; 0.5008 0.9122 0.9361; 0.6685 0.0000 0.1954; 0.8327 0.2435 0.1869; 0.6692 0.1648 0.4417; 0.8330 0.4142 0.4455; 0.6680 0.9997 0.6892; 0.8334 0.2500 0.6898; 0.6692 0.1683 0.9351; 0.8262 0.4128 0.9376; 0.6630 0.4981 0.1866; 0.8373 0.7547 0.1928; 0.6677 0.6661 0.4452; 0.8347 0.9166 0.4417; 0.6740 0.5039 0.6892; 0.8341 0.7528 0.6896; 0.6638 0.6644 0.9373; 0.8390 0.9210 0.9339"}}, "notes_on_the_results": {"doubts": ["In the wurtzite phase our DFT code warned of lower_energy_magnetic_state."]}, "run_times": ["one phase's search with PET-MAD, and its r²SCAN+rVV10 relaxations in our DFT code, 2 runs (96 atoms): 163 to 552 s each on 8 vCPUs (AMD EPYC, Intel Xeon).", "r²SCAN+rVV10 relaxations and responses to fields and strains, for 1 phase, in our DFT code (96 atoms): 222 s on 16 vCPUs (AMD EPYC).", "the phases relaxed again in r²SCAN, in our DFT code, with steps from PET-MAD (96 atoms): 220 s on 8 vCPUs (Intel Xeon).", "r²SCAN relaxations and responses to fields and strains, for 1 phase, in our DFT code (96 atoms): 253 s on 16 vCPUs (AMD EPYC).", "the phases relaxed again in PBEsol, in our DFT code, with steps from PET-MAD (96 atoms): 199 s on 8 vCPUs (Intel Xeon).", "PBEsol relaxations and responses to fields and strains, for 1 phase, in our DFT code (96 atoms): 275 s on 16 vCPUs (AMD EPYC).", "the phases relaxed again in LDA, in our DFT code, with steps from PET-MAD (96 atoms): 263 s on 8 vCPUs (Intel Xeon).", "LDA relaxations and responses to fields and strains, for 1 phase, in our DFT code (96 atoms): 133 s on 16 vCPUs (AMD EPYC).", "HSE06 relaxations and responses to fields and strains, for 1 phase, in our DFT code (96 atoms): 594 s on one H100."]}